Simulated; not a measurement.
{"formula": "Cu6CrO8", "space_group": "Pm-3", "property": "magnetic ground state among collinear orders", "method": {"name": "r²SCAN+U (U = 3 eV on Cu and 1 eV on Cr)", "program": "dft", "known_error": "On oxides and halides with a U in our tests, it told rightly whether a magnet has a net moment or is an antiferromagnet in 158 of 184, missed measured ordered moments by 0.3 μB on average, and gave an order to 10 of 11 that really have none. Its competing phases and elements may have used one too. Put on one zero, their energies agreed within 0.13 meV per atom in nine of ten, but about one magnetic run in fifty ended in another state."}, "notes": ["The moments are spins alone, and a site's is that within a sphere whose radius is about 0.4 of its atom's shortest bond.", "In our tests on ten oxides and oxychlorides of divalent Cu, the gap in r²SCAN with a U missed measured ones by 0.4 eV on average, and was from 1.0 too narrow to 0.4 too wide."], "caution": "Some of these results are doubtful; see the notes after them.", "structure": {"cell": {"a": 5.404}, "sites": [["Cu", "6f", 0.2519, 0, 0.5], ["Cr", "1a", 0, 0, 0], ["O", "8i", 0.2263, 0.2263, 0.2263]], "relaxed_in": "r²SCAN+U (U = 3 eV on Cu and 1 eV on Cr)", "starting_structure": "a calculated one from the Alexandria database"}, "values": {"magnetic_order": "antiferromagnetic", "kind_of_order_is_decided_in_this_method": true, "net_moment_μB_per_formula_unit": 0.0, "site_moments_μB": {"Cu": [0.6, -0.6], "Cr": [2.07, -2.07], "O": {"from": -0.24, "to": 0.24}}, "list_of_orders": [{"order": "the ground state's order (spins opposed in all of the Cu–Cu pairs at 2.67 Å and half of the Cr–Cu pairs at 3.03 Å)", "energy_meV_per_magnetic_atom": -55}, {"order": "spins opposed in 2/3 of the Cu–Cu pairs at 2.67 Å and 2/3 of the Cr–Cu pairs at 3.03 Å", "energy_meV_per_magnetic_atom": -46}, {"order": "spins opposed in 2/3 of the Cu–Cu pairs at 2.67 Å and 1/3 of the Cr–Cu pairs at 3.03 Å", "energy_meV_per_magnetic_atom": -46}, {"order": "Cr opposed to Cu (spins opposed in none of the Cu–Cu pairs at 2.67 Å and all of the Cr–Cu pairs at 3.03 Å)", "energy_meV_per_magnetic_atom": -2.1}, {"order": "parallel spins", "energy_meV_per_magnetic_atom": 0}]}, "ground_state": {"method": "r²SCAN+U", "program": "dft", "energy_above_hull_meV_per_atom": 156}, "notes_on_the_results": {"notes": ["By their coarse meshes of k-points, the list's energies can be several meV off.", "Spins are opposed in all of the Cu–Cu pairs at 2.68 Å and in none at 2.72 Å.", "This is the lowest state found from 11 collinear starts. The list's distances and energies, per Cu or Cr atom, are from rougher runs with fewer k-points, on the structure relaxed from parallel spins. With the two compared states relaxed and with the full k-points, this state lies 60 meV per Cu or Cr atom below parallel spins. The list leaves out further states, from −27 up.", "In its magnetic order, a distortion strains the crystal by up to 3.0% and shifts atoms by up to 0.09 Å, which is averaged out in the structure that is given. Before that averaging, Cr has 8 O at 2.09 to 2.13 Å.", "The electrons with a U may settle in several states, and this is the lowest that a search found in this cell."]}}